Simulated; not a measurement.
{"formula": "Hg2In2PaI6", "space_group": "C2/m", "property": "relaxed structure and formation energy", "method": {"name": "r²SCAN+rVV10", "program": "dft", "known_error": "On compounds of Pa to Cm in our tests, with or without rVV10, it missed over 50 measured formation enthalpies by 0.07 to 0.08 eV per atom and 147 volumes by 2.2% on average. Its competing phases and elements may have used any of our builds. Put on one zero, their energies agreed within 0.13 meV per atom in nine of ten, but about one magnetic run in fifty ended in another state."}, "notes": ["The values with spin–orbit coupling rest on a further run, with no atom moved and the spins started along c. All the others leave it out. With Pa to Cm we haven't tested the coupling's effect on the formation energy against measurement, and it can differ much between functionals and between programs.", "The hull is built from a list of measured and predicted phases of these elements, in the same method. Most of those were relaxed by a learned potential and then loosely by DFT, which in a few left the potential's cell as it was.", "In our tests the cohesive energies of Th to Cm missed by up to 1 eV per atom.", "A label such as I1 counts that element's sites, in the structure's order.", "Our list of phases has no other structure of this formula, so none was compared.", "Few compounds of Pa have been made, so a missing competing phase is likelier than usual.", "A partly filled 5f shell has several states in r²SCAN, and a calculation can end in one that is up to 0.1 eV per atom above the lowest, with another gap and another ranking of the magnetic orders.", "The moments on protactinium are the spins alone, without the orbital moment, which opposes the spin and is usually as large or larger. The real moments on protactinium, and their order, may be quite different, or they may vanish.", "Protactinium has no stable isotope, so this crystal is radioactive.", "Its gap is called direct or indirect in the zone of the magnetic cell, which is twice as large as the crystal's primitive cell and folds its bands. r²SCAN puts the filled 5f levels of protactinium too high and the empty ones too low, so the real gap may be much wider than r²SCAN's, as it was by 1.5 to 2 eV in our tests of three dioxides.", "With spin–orbit coupling a gap in r²SCAN+rVV10 is usually too narrow, so it needn't be nearer the real one than the gap without.", "r²SCAN+rVV10 can choose the wrong magnetic order, or give one to a crystal that really has none."], "caution": "Some of these results are doubtful; see the notes after them.", "structure": {"cell": {"a": 7.605, "b": 16.209, "c": 8.729, "beta": 119.54}, "sites": [["Hg", "4g", 0, 0.1794, 0], ["In", "4h", 0, 0.3281, 0.5], ["Pa", "2c", 0, 0, 0.5], ["I", "4i", 0.2216, 0, 0.2889], ["I", "8j", 0.2737, 0.1337, 0.7404]], "relaxed_in": "r²SCAN+rVV10", "before_relaxation": {"source": "a calculated one from the Alexandria database", "space_group": "C2/m", "cell": {"a": 8.419, "b": 14.842, "c": 9.97, "beta": 108.57}, "sites": [["Hg", "4g", 0, 0.1845, 0], ["In", "4h", 0, 0.3328, 0.5], ["Pa", "2c", 0, 0, 0.5], ["I", "4i", 0.2283, 0, 0.316], ["I", "8j", 0.2162, 0.1458, 0.6855]]}}, "values": {"formation_energy_eV_per_atom": -0.624, "energy_above_hull_meV_per_atom": 97, "cohesive_energy_eV_per_atom": 2.66, "band_gap_eV": 1.1, "gap_is_direct": true, "least_direct_gap_eV": 1.1, "density_g_per_cm3": 5.76, "volume_Å3_per_atom": 42.55, "magnetic_order": "antiferromagnetic", "kind_of_order_is_decided_in_this_method": false, "net_moment_μB_per_formula_unit": 0.0, "formation_energy_with_spin_orbit_eV_per_atom": -0.597, "band_gap_with_spin_orbit_eV": 0.93, "dimensions_of_bonding": 3, "is_polar": false, "nearest_neighbours_Å": {"Pa–I": 3.02, "In–I": 3.36, "Hg–I": 3.66}, "neighbours": {"Hg": "6 I (2 at 3.66, 2 at 3.67 and 2 at 3.83 Å)", "In": "6 I (2 at 3.36, 2 at 3.43 and 2 at 3.79 Å)", "Pa": "6 I (4 at 3.02 and 2 at 3.05 Å) [PaI₆ octahedron]", "I1": "1 Pa at 3.05 Å, 2 In at 3.43 Å and 2 Hg at 3.67 Å", "I2": "1 Pa at 3.02 Å, 2 In at 3.36 and 3.79 Å and 2 Hg at 3.66 and 3.83 Å"}, "lowest_mixture_of_other_formulas": [{"formula": "In2PaI6", "space_group": "P2_1/c", "share_of_atoms": 0.818, "formation_energy_eV_per_atom": -0.881, "structure_is_from": "OQMD"}, {"formula": "Hg", "share_of_atoms": 0.182}], "energy_above_that_mixture_meV_per_atom": 97}, "notes_on_the_results": {"notes": ["DFT reaches this structure both by itself and after a learned potential has taken the relaxation's first steps. No distortion of lower symmetry was looked for, except any that an order of spins or orbitals brings, so the crystal may be unstable against one.", "The crystal's relaxation moved far from the starting structure.", "Through its 6 I, Hg shares edges with 3 Hg, 4 In and 2 Pa, and corners with 4 In and 2 Pa. Through its 6 I, In shares edges with 4 Hg, 3 In and 3 Pa, and corners with 4 Hg. Through its 6 I, Pa shares edges with 4 Hg and 6 In, and corners with 4 Hg.", "The crystal's strongest bonds, judged by their lengths, formed layers before its relaxation, and now form a three-dimensional network. A bond that joins them, Hg–I, has shortened from 4.14 to 3.66 Å.", "The formation energy is relative to solid Hg, fcc In, tetragonal Pa and solid I₂.", "The magnetic order is undecided, since the lowest states are too close to rank with confidence. The spins lie 7.6 Å or more apart and hardly couple, so they would be paramagnetic at all but the lowest temperatures.", "Its band edges weren't searched for again with spin–orbit coupling, so its gap with that may be too wide."]}, "run_times": {"relaxation_and_ground_state": ["The learned potential PET-MAD, first guess at the structure, which DFT may not use (11 atoms): 11 s on 4 vCPUs (AMD EPYC).", "r²SCAN+rVV10 single point, 12 runs (spin-polarised): from 14 s (11 atoms, 48 k-points, light settings) to 72 s (22 atoms, 24 k-points, light settings) on 16 vCPUs (Intel Xeon), summing to 5.6 min.", "r²SCAN+rVV10 single point, 5 runs (11 atoms, light settings): from 16 s (3×3×3 k-mesh) to 30 s (24 k-points, spin-polarised) on 4 vCPUs (Intel Xeon), summing to 1.9 min.", "r²SCAN+rVV10 relaxation, 7 runs (spin-polarised): from 13 s (11 atoms, 20 k-points, 2 steps) to 60 s (22 atoms, 48 k-points, 2 steps) on 16 vCPUs (Intel Xeon), summing to 3.8 min.", "r²SCAN+rVV10 single point with band energies, 3 runs (22 atoms, spin-polarised): from 29 s (8 k-points, bands at 11 k-points) to 93 s (48 k-points, bands at 49 k-points) on 16 vCPUs (Intel Xeon), summing to 3.4 min.", "r²SCAN+rVV10+SOC single point with band energies (22 atoms, 8 k-points, bands at 11 k-points): 95 s on 16 vCPUs (Intel Xeon).", "Together these used 4.0 vCPU-hours."]}}